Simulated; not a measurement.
{"formula": "MnSc2O4", "space_group": "Fd-3m", "property": "a calculation that gave no result", "of": {"calculation": "magnetocrystalline anisotropy", "settings": {"functional": "r2SCAN", "self-consistent": false}}, "method": {"name": "magnetocrystalline anisotropy, for the crystal as relaxed in r²SCAN+U (U = 1.7 eV on Mn)", "program": "dft"}, "notes": ["The remaining notes are on the crystal's structure and ground state.", "In our tests on oxides of divalent Mn or Ni, the gap in r²SCAN with a U was mostly too narrow, by up to 1.8 eV.", "r²SCAN+U can choose the wrong magnetic order, or give one to a crystal that really has none."], "structure": {"origin_choice": 2, "cell": {"a": 8.842}, "sites": [["Mn", "8a", 0.125, 0.125, 0.125], ["Sc", "16d", 0.5, 0.5, 0.5], ["O", "32e", 0.2614, 0.2614, 0.2614]], "relaxed_in": "r²SCAN+U (U = 1.7 eV on Mn)", "starting_structure": "a calculated one from the Open Quantum Materials Database"}, "ground_state": {"method": "r²SCAN+U", "program": "dft", "energy_above_hull_meV_per_atom": 0, "magnetic_order": "antiferromagnetic"}, "notes_on_the_results": {"notes": ["It gave no orbital moments. Spin–orbit coupling is added to the collinear state by second variation. In r²SCAN the spin moments within atomic spheres are Mn ±4.08, O ±0.04 μB. This calculation leaves out the U, so its moments and gap differ from the ground state's. Without spin–orbit coupling, and on a rough k-mesh, the gap is about 3.0 eV. The crystal and its order are cubic, so to second order in the coupling no direction is favoured. The fourth-order constant that is left isn't calculated. Orbital moments within atomic spheres are all under 0.002 μB. The finest k-mesh has 64 points, with 102 empty bands and a smearing of 0.05 eV."]}, "run_times": {"this_calculation": ["r²SCAN single point with force-theorem magnetic anisotropy (14 atoms, 4×4×4 k-mesh, spin-polarised): 32 s on 4 vCPUs (AMD EPYC)."]}}